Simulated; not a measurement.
{"formula": "CuPtCl4", "space_group": "C2/c", "property": "orbital make-up of the electronic states", "method": {"name": "r²SCAN+U+rVV10 (U = 3 eV on Cu), with Löwdin's projections of the states", "program": "our DFT code", "known_error": "In our tests on eleven compounds of Cr to Ni, VASP's U, which acts on other orbitals than our DFT code's, gave the d states 1 to 9 points more of the valence edge, in one made the lowest empty state another band's, and moved the d states' centre up by up to 0.4 eV and the anion's p down by up to 0.6 in the five where those were compared, while another choice of orbitals often changes a share by 10 to 60% of itself."}, "notes": ["Our DFT code projects the states on free atoms' orbitals, made orthogonal by Löwdin's method, and our own script averages over energy, so counts and shares are approximate.", "A shell's centre is the mean energy of the middle 80% of its filled states, over all its element's atoms, and its marks are the means around their 10% and 90% points. Its count includes its share of the bonds, so a formally empty shell has one too.", "Energies are from the valence-band top, and states are counted down to −12 eV, or −17 for Cl 3p. A shell may have gaps between its marks, so its centre is a mean and needn't be a level. Weight in a distant band can pull a mark far out, and the centre too.", "The U lowers the filled states of the shell that it acts on and raises the empty ones, so these figures depend on its size.", "The shares of the highest filled and the lowest empty state are means over any states that are degenerate with them. Those within 0.3 eV can differ, since a flatter band nearby can outweigh that state.", "The rest of the states lies in shells that aren't named, such as most elements' outer s, or in no orbital, as between the atoms. Most metals' empty p shells aren't projected on, so their neighbours' counts and shares take in part of that weight.", "These states are calculated without spin–orbit coupling, which would split Pt 5d, and could mix or swap the make-up of the band edges.", "The remaining notes are on the crystal's structure and ground state.", "The ground state's two gaps alone don't show whether spin–orbit coupling has inverted the bands.", "In our tests on five chlorides and bromides, the gap in r²SCAN with a U was up to 1.5 eV too narrow.", "r²SCAN+U+rVV10 can choose the wrong magnetic order, or give one to a crystal that really has none.", "Where Cu is beyond divalent, the gap and the moments can be false: r²SCAN with a U gave both to LaCuO₃, whose films are paramagnetic metals (Wang et al., arXiv:2504.07369, 2025)."], "caution": "The crystal's structure or ground state is in some doubt; see the notes after the results.", "structure": {"cell": {"a": 9.123, "b": 8.247, "c": 7.411, "beta": 96.64}, "sites": [["Cu", "4e", 0, -0.008, 0.25], ["Pt", "4c", 0.25, 0.25, 0], ["Cl", "8f", 0.0021, 0.2121, 0.0105], ["Cl", "8f", 0.2482, 0.0275, 0.8114]], "relaxed_in": "r²SCAN+U+rVV10 (U = 3 eV on Cu)", "starting_structure": "a calculated one from the Alexandria database"}, "values": {"filled_shells": {"Cu 3d": {"electrons_per_atom": 9.4, "centre_eV": -4.1, "lower_mark_eV": -5.7, "upper_mark_eV": -2.4}, "Pt 5d": {"electrons_per_atom": 8.6, "centre_eV": -1.78, "lower_mark_eV": -5.4, "upper_mark_eV": -0.2}, "Cl 3p": {"electrons_per_atom": 5.4, "centre_eV": -3.4, "lower_mark_eV": -5.7, "upper_mark_eV": -1.0}}, "shares_within_0.3_eV_of_the_valence_band_top_percent": {"Pt 5d": 57, "Cl 3p": 38, "Cu 3d": 3, "the rest": 3}, "shares_within_0.3_eV_of_the_conduction_band_bottom_percent": {"Cu 3d": 53, "Cl 3p": 39, "Pt 5d": 6, "the rest": 3}, "shares_of_the_highest_filled_state_percent": {"Cl 3p": 49, "Pt 5d": 44, "Cu 3d": 6}, "shares_of_the_lowest_empty_state_percent": {"Cu 3d": 56, "Cl 3p": 36, "Pt 5d": 4, "the rest": 4}}, "ground_state": {"method": "r²SCAN+U+rVV10", "program": "our DFT code", "energy_above_hull_meV_per_atom": 59, "magnetic_order": "antiferromagnetic"}, "notes_on_the_results": {"notes": ["The remaining notes are on the crystal's structure and ground state.", "The crystal's relaxation moved far from the starting structure.", "The electrons with a U may settle in several states, and this is the lowest that a search found in this cell."]}, "run_times": {"this_property": ["Our DFT code, r²SCAN+U+rVV10 single point with density of states (24 atoms, 4×4×4 k-mesh, 336-point k-mesh for the density of states, spin-polarised): 6.3 min on 16 vCPUs (Intel Xeon)."]}}